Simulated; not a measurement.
{"formula": "C14H22N8O12", "space_group": "P-1", "property": "effective masses", "method": {"name": "r²SCAN+rVV10 without spin–orbit coupling or phonons, as the bare bands' conductivity masses, averaged over each edge's carriers at 300 K", "program": "The DFT code and BoltzTraP2 26.3.1"}, "notes": ["A carrier's mass is the harmonic mean over directions.", "The distance to the next band is the least at one k-point, among the states within 0.1 eV of the edge.", "A density-of-states mass gives the effective density of states at 300 K, and can lie under the conductivity mass where a band isn't parabolic.", "Values are capped at 50 mₑ. A heavier mass is only rough, and the interpolation's noise can make it far too light.", "Coordinates of k are in the reciprocal axes of the conventional cell.", "The remaining notes are on the crystal's structure and ground state.", "In a crystal of molecules, the gap in r²SCAN+rVV10 was typically 35 to 45% narrower than by G₀W₀ in our tests."], "values": {"electron_mass_mₑ": 11, "electron_masses_by_direction_mₑ": {"at 18° from the normal to the bc plane": 6.0, "at 10° from b": 15, "at 10° from the normal to the ab plane": 32}, "electron_density_of_states_mass_mₑ": 7.7, "effective_density_of_conduction_states_at_300_K_per_cm3": 5.3e+20, "conduction_bottom_at": "zone-boundary point k = (0.5, −0.5, 0)", "distance_to_the_next_conduction_band_eV": 0.07, "hole_mass_mₑ": 43, "hole_masses_by_direction_mₑ": {"at 11° from [110]": 22, "at 16° from [1−10]": "over 50", "at 14° from the normal to the ab plane": "over 50"}, "hole_density_of_states_mass_mₑ": 16, "effective_density_of_valence_states_at_300_K_per_cm3": 1.7e+21, "valence_top_at": "zone-boundary point k = (0.5, −0.5, 0)", "distance_to_the_next_valence_band_eV": 0.0}, "structure": {"cell": {"a": 6.713, "b": 7.292, "c": 10.837, "alpha": 96.95, "beta": 103.76, "gamma": 108.95}, "sites": [["C", "2i", 0.0275, 0.2104, 0.3407], ["C", "2i", 0.0315, 0.3648, 0.2772], ["C", "2i", 0.0381, 0.1085, 0.0324], ["C", "2i", 0.0968, 0.6547, 0.8599], ["C", "2i", 0.1464, 0.2543, 0.4715], ["C", "2i", 0.263, 0.4503, 0.5382], ["C", "2i", 0.2637, 0.5986, 0.4705], ["H", "2i", 0.0014, 0.5413, 0.9021], ["H", "2i", 0.0663, 0.9427, 0.7104], ["H", "2i", 0.1003, 0.2047, 0.9698], ["H", "2i", 0.1502, 0.1364, 0.5228], ["H", "2i", 0.1657, 0.1446, 0.1248], ["H", "2i", 0.1701, 0.6709, 0.295], ["H", "2i", 0.2507, 0.6326, 0.8613], ["H", "2i", 0.2506, 0.9673, 0.9101], ["H", "2i", 0.2596, 0.8523, 0.0313], ["H", "2i", 0.3533, 0.4878, 0.6406], ["H", "2i", 0.3506, 0.7553, 0.5124], ["O", "2i", 0.2281, 0.8681, 0.2286], ["O", "2i", 0.2349, 0.2923, 0.7979], ["O", "2i", 0.4144, 0.5299, 0.1316], ["O", "2i", 0.4532, 0.0618, 0.6297], ["O", "2i", 0.4603, 0.1829, 0.9173], ["O", "2i", 0.4974, 0.143, 0.2469], ["N", "2i", 0.1544, 0.851, 0.944], ["N", "2i", 0.1527, 0.5522, 0.3436], ["N", "2i", 0.427, 0.318, 0.8601], ["N", "2i", 0.4277, 0.985, 0.2829]], "relaxed_in": "r²SCAN+rVV10", "starting_structure": "a measured one from the Crystallography Open Database"}, "ground_state": {"method": "r²SCAN+rVV10", "program": "dft", "energy_above_hull_meV_per_atom": 452, "magnetic_order": "none"}, "notes_on_the_results": {"notes": ["Holes, whose edge lies at the zone-boundary point k = (0.5, −0.5, 0): 22.1 mₑ at 11° from [110], 53 at 16° from [1−10] and 170 at 14° from the normal to the ab plane, with a harmonic mean of 42.7. Their density-of-states mass, with all bands and valleys, is 16.3 mₑ. At the edge's own wavevector, the next band lies 0.08 eV lower. Among the states within 0.1 eV of the edge, that vertical distance falls to zero.", "The remaining notes are on the crystal's structure and ground state.", "Its volume ends 6% smaller than in the measured structure from which it began. The calculation leaves out thermal and zero-point expansion."], "on_the_method": {"known_error": "We have no test on crystals of molecules or on bands as narrow as its electrons' and holes', whose masses depend strongly on the functional, and whose real carriers often hop as small polarons."}}, "run_times": {"this_property": ["r²SCAN+rVV10 single point with band energies, 4 runs (56 atoms, 24 k-points): from 14 s (bands at 62 k-points) to 42 s (bands at 320 k-points) on 16 vCPUs (AMD EPYC), summing to 2.0 min.", "BoltzTraP2, band interpolation and Boltzmann transport (56 atoms, 6 bands, 225 irreducible k-points): 4 s on 4 vCPUs (AMD EPYC).", "Together these used 33 vCPU-minutes."]}}